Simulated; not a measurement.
{"series": "on α-cristobalite SiO₂(101) with 4.9 single silanols per nm²: first MF₅ binds at O–H and loses F as HF; and in this step H₂O replaces the grafted group's F with OH, releasing HF", "what_changes": "the central atom M", "about": "These values are gathered from the members' own records, and the series may have further members that aren't given here. A pair of members is compared in the methods that have both. The methods disagree on it if two put it in opposite orders, each by more than any stated margin, and it's otherwise too close to tell if one is within that margin. Signs are counted likewise. A percentage is null where the mean size is within the margin. Agreement between methods doesn't show that they're right.", "quantities": [{"quantity": "the barrier from the lowest earlier minimum on the surface to the saddle, in eV", "methods_and_checks": ["Plane-wave PAW DFT on slabs in VASP 6.6.1, with no zero-point terms. A learned potential proposed the structures, r²SCAN+rVV10 converged them, and any other method is a single point on those. This sort of step missed our check against measurements. Against 4 measured apparent activation energies, of silanes with silica's OH and of water with Al–CH₃, with zero-point terms added, r²SCAN+rVV10 was off by 0.27 eV on average (31% of their mean size), and too low in 2. On the same structures the error was 0.26 eV (30%) in HSE06-D3(BJ), 0.28 eV (33%) in rev-vdW-DF2, 0.48 eV (56%) in RPBE. Of 5 differences over 0.3 eV between those cases, r²SCAN+rVV10 had the right sign in 3, and was off by 0.45 eV (55%) on average. One reference was measured in supercritical CO₂, and one is our slope through two measured rates. No barrier of a metal precursor, or on a nitride, was checked. As a rough test of energies, one molecule's ligand exchanges in r²SCAN+rVV10 released this share of a whole cycle's measured heat, which includes the film's condensation: 72% for Al₂O₃. These checks, and any counts of repeated searches, are from calculations in our DFT code, another code. On our DFT code's structures for 81 cases, VASP's barriers and energies differed from that code's by a mean 0.016 eV in r²SCAN+rVV10 (1.4% of their mean size), by 0.009 eV or less in HSE06-D3(BJ) and RPBE (under 1%), and by 0.031 eV in rev-vdW-DF2 (3%). In the 38 quickest of 64 cases that were repeated whole, r²SCAN+rVV10's values differed by a median 0.013 eV (1%). But three of those searches ended with another path or site, and had values up to fourfold, or 1.5 eV, apart. RPBE has no dispersion term, so can put a state that dispersion binds, as it does a large adsorbed molecule, far too high. The methods' agreement is therefore also counted without it. A value “on a cluster” is a hybrid's on the slab, corrected to the named method on a cluster that is cut from it, and so isn't independent of that hybrid's."], "members": [{"member": "Nb", "r²SCAN+rVV10": 0.88, "CCSD(T) on a cluster": 0.89, "HSE06-D3(BJ)": 0.85, "rev-vdW-DF2": 0.87, "RPBE": 0.71, "ωB97M-V on a cluster": 0.89}, {"member": "Ta", "r²SCAN+rVV10": 0.97, "HSE06-D3(BJ)": 0.94, "rev-vdW-DF2": 0.94, "RPBE": 0.81, "ωB97M-V on a cluster": 0.96}], "agreement": {"margin": 0.03, "all methods but CCSD(T) on a cluster and RPBE and ωB97M-V on a cluster": {"on_each_member's_sign": {"agree": 2, "disagree": 0}, "on_each_pair's_order": {"agree": 1, "disagree": 0}}, "all methods": {"on_each_member's_sign": {"agree": 2, "disagree": 0}, "on_each_pair's_order": {"agree": 1, "disagree": 0}}, "HSE06-D3(BJ) against r²SCAN+rVV10": {"on_each_member's_sign": {"agree": 2, "disagree": 0}, "on_each_pair's_order": {"agree": 1, "disagree": 0}, "mean_difference": -0.03, "mean_absolute_difference_as_percent_of_the_mean_size": 3.2, "mean_absolute_difference_in_changes_between_members_as_percent_of_their_mean_size": 0.0}, "rev-vdW-DF2 against r²SCAN+rVV10": {"on_each_member's_sign": {"agree": 2, "disagree": 0}, "on_each_pair's_order": {"agree": 1, "disagree": 0}, "mean_difference": -0.02, "mean_absolute_difference_as_percent_of_the_mean_size": 2.2, "mean_absolute_difference_in_changes_between_members_as_percent_of_their_mean_size": 22.2}, "RPBE against r²SCAN+rVV10": {"on_each_member's_sign": {"agree": 2, "disagree": 0}, "on_each_pair's_order": {"agree": 1, "disagree": 0}, "mean_difference": -0.165, "mean_absolute_difference_as_percent_of_the_mean_size": 17.8, "mean_absolute_difference_in_changes_between_members_as_percent_of_their_mean_size": 11.1}, "ωB97M-V on a cluster against r²SCAN+rVV10": {"on_each_member's_sign": {"agree": 2, "disagree": 0}, "on_each_pair's_order": {"agree": 1, "disagree": 0}, "mean_difference": 0.0, "mean_absolute_difference_as_percent_of_the_mean_size": 1.1, "mean_absolute_difference_in_changes_between_members_as_percent_of_their_mean_size": 22.2}}}, {"quantity": "the largest rise on the whole way from the reactants to the products, any desorption included, in eV", "methods_and_checks": ["Plane-wave PAW DFT on slabs in VASP 6.6.1, with no zero-point terms. A learned potential proposed the structures, r²SCAN+rVV10 converged them, and any other method is a single point on those. This sort of step missed our check against measurements. Against 4 measured apparent activation energies, of silanes with silica's OH and of water with Al–CH₃, with zero-point terms added, r²SCAN+rVV10 was off by 0.27 eV on average (31% of their mean size), and too low in 2. On the same structures the error was 0.26 eV (30%) in HSE06-D3(BJ), 0.28 eV (33%) in rev-vdW-DF2, 0.48 eV (56%) in RPBE. Of 5 differences over 0.3 eV between those cases, r²SCAN+rVV10 had the right sign in 3, and was off by 0.45 eV (55%) on average. One reference was measured in supercritical CO₂, and one is our slope through two measured rates. No barrier of a metal precursor, or on a nitride, was checked. As a rough test of energies, one molecule's ligand exchanges in r²SCAN+rVV10 released this share of a whole cycle's measured heat, which includes the film's condensation: 72% for Al₂O₃. These checks, and any counts of repeated searches, are from calculations in our DFT code, another code. On our DFT code's structures for 81 cases, VASP's barriers and energies differed from that code's by a mean 0.016 eV in r²SCAN+rVV10 (1.4% of their mean size), by 0.009 eV or less in HSE06-D3(BJ) and RPBE (under 1%), and by 0.031 eV in rev-vdW-DF2 (3%). In the 38 quickest of 64 cases that were repeated whole, r²SCAN+rVV10's values differed by a median 0.013 eV (1%). But three of those searches ended with another path or site, and had values up to fourfold, or 1.5 eV, apart. RPBE has no dispersion term, so can put a state that dispersion binds, as it does a large adsorbed molecule, far too high. The methods' agreement is therefore also counted without it. A value “on a cluster” is a hybrid's on the slab, corrected to the named method on a cluster that is cut from it, and so isn't independent of that hybrid's."], "members": [{"member": "Nb", "r²SCAN+rVV10": 1.43, "CCSD(T) on a cluster": 1.22, "HSE06-D3(BJ)": 1.3, "rev-vdW-DF2": 1.33, "RPBE": 0.95, "ωB97M-V on a cluster": 1.29}, {"member": "Ta", "r²SCAN+rVV10": 1.29, "HSE06-D3(BJ)": 1.15, "rev-vdW-DF2": 1.17, "RPBE": 0.89, "ωB97M-V on a cluster": 1.14}], "agreement": {"margin": 0.03, "all methods but CCSD(T) on a cluster and RPBE and ωB97M-V on a cluster": {"on_each_member's_sign": {"agree": 2, "disagree": 0}, "on_each_pair's_order": {"agree": 1, "disagree": 0}}, "all methods": {"on_each_member's_sign": {"agree": 2, "disagree": 0}, "on_each_pair's_order": {"agree": 1, "disagree": 0}}, "HSE06-D3(BJ) against r²SCAN+rVV10": {"on_each_member's_sign": {"agree": 2, "disagree": 0}, "on_each_pair's_order": {"agree": 1, "disagree": 0}, "mean_difference": -0.135, "mean_absolute_difference_as_percent_of_the_mean_size": 9.9, "mean_absolute_difference_in_changes_between_members_as_percent_of_their_mean_size": 7.1}, "rev-vdW-DF2 against r²SCAN+rVV10": {"on_each_member's_sign": {"agree": 2, "disagree": 0}, "on_each_pair's_order": {"agree": 1, "disagree": 0}, "mean_difference": -0.11, "mean_absolute_difference_as_percent_of_the_mean_size": 8.1, "mean_absolute_difference_in_changes_between_members_as_percent_of_their_mean_size": 14.3}, "RPBE against r²SCAN+rVV10": {"on_each_member's_sign": {"agree": 2, "disagree": 0}, "on_each_pair's_order": {"agree": 1, "disagree": 0}, "mean_difference": -0.44, "mean_absolute_difference_as_percent_of_the_mean_size": 32.4, "mean_absolute_difference_in_changes_between_members_as_percent_of_their_mean_size": 57.1}, "ωB97M-V on a cluster against r²SCAN+rVV10": {"on_each_member's_sign": {"agree": 2, "disagree": 0}, "on_each_pair's_order": {"agree": 1, "disagree": 0}, "mean_difference": -0.145, "mean_absolute_difference_as_percent_of_the_mean_size": 10.7, "mean_absolute_difference_in_changes_between_members_as_percent_of_their_mean_size": 7.1}}}, {"quantity": "the saddle's energy from the gas, in eV", "methods_and_checks": ["Plane-wave PAW DFT on slabs in VASP 6.6.1, with no zero-point terms. A learned potential proposed the structures, r²SCAN+rVV10 converged them, and any other method is a single point on those. This sort of step missed our check against measurements. Against 4 measured apparent activation energies, of silanes with silica's OH and of water with Al–CH₃, with zero-point terms added, r²SCAN+rVV10 was off by 0.27 eV on average (31% of their mean size), and too low in 2. On the same structures the error was 0.26 eV (30%) in HSE06-D3(BJ), 0.28 eV (33%) in rev-vdW-DF2, 0.48 eV (56%) in RPBE. Of 5 differences over 0.3 eV between those cases, r²SCAN+rVV10 had the right sign in 3, and was off by 0.45 eV (55%) on average. One reference was measured in supercritical CO₂, and one is our slope through two measured rates. No barrier of a metal precursor, or on a nitride, was checked. As a rough test of energies, one molecule's ligand exchanges in r²SCAN+rVV10 released this share of a whole cycle's measured heat, which includes the film's condensation: 72% for Al₂O₃. These checks, and any counts of repeated searches, are from calculations in our DFT code, another code. On our DFT code's structures for 81 cases, VASP's barriers and energies differed from that code's by a mean 0.016 eV in r²SCAN+rVV10 (1.4% of their mean size), by 0.009 eV or less in HSE06-D3(BJ) and RPBE (under 1%), and by 0.031 eV in rev-vdW-DF2 (3%). In the 38 quickest of 64 cases that were repeated whole, r²SCAN+rVV10's values differed by a median 0.013 eV (1%). But three of those searches ended with another path or site, and had values up to fourfold, or 1.5 eV, apart. RPBE has no dispersion term, so can put a state that dispersion binds, as it does a large adsorbed molecule, far too high. The methods' agreement is therefore also counted without it. A value “on a cluster” is a hybrid's on the slab, corrected to the named method on a cluster that is cut from it, and so isn't independent of that hybrid's."], "members": [{"member": "Nb", "r²SCAN+rVV10": -0.09, "CCSD(T) on a cluster": 0.04, "HSE06-D3(BJ)": -0.03, "rev-vdW-DF2": -0.04, "RPBE": 0.26, "ωB97M-V on a cluster": 0.03}, {"member": "Ta", "r²SCAN+rVV10": -0.04, "HSE06-D3(BJ)": 0.02, "rev-vdW-DF2": 0.0, "RPBE": 0.34, "ωB97M-V on a cluster": 0.08}], "agreement": {"margin": 0.03, "all methods but CCSD(T) on a cluster and RPBE and ωB97M-V on a cluster": {"on_each_member's_sign": {"agree": 0, "disagree": 0, "too_close_to_tell": 2}, "on_each_pair's_order": {"agree": 1, "disagree": 0}}, "all methods": {"on_each_member's_sign": {"agree": 0, "disagree": 2}, "on_each_pair's_order": {"agree": 1, "disagree": 0}}, "HSE06-D3(BJ) against r²SCAN+rVV10": {"on_each_member's_sign": {"agree": 0, "disagree": 0, "too_close_to_tell": 2}, "on_each_pair's_order": {"agree": 1, "disagree": 0}, "mean_difference": 0.06, "mean_absolute_difference_as_percent_of_the_mean_size": 92.3, "mean_absolute_difference_in_changes_between_members_as_percent_of_their_mean_size": 0.0}, "rev-vdW-DF2 against r²SCAN+rVV10": {"on_each_member's_sign": {"agree": 1, "disagree": 0, "too_close_to_tell": 1}, "on_each_pair's_order": {"agree": 1, "disagree": 0}, "mean_difference": 0.045, "mean_absolute_difference_as_percent_of_the_mean_size": 69.2, "mean_absolute_difference_in_changes_between_members_as_percent_of_their_mean_size": 20.0}, "RPBE against r²SCAN+rVV10": {"on_each_member's_sign": {"agree": 0, "disagree": 2}, "on_each_pair's_order": {"agree": 1, "disagree": 0}, "mean_difference": 0.365, "mean_absolute_difference_as_percent_of_the_mean_size": 561.5, "mean_absolute_difference_in_changes_between_members_as_percent_of_their_mean_size": 60.0}, "ωB97M-V on a cluster against r²SCAN+rVV10": {"on_each_member's_sign": {"agree": 0, "disagree": 1, "too_close_to_tell": 1}, "on_each_pair's_order": {"agree": 1, "disagree": 0}, "mean_difference": 0.12, "mean_absolute_difference_as_percent_of_the_mean_size": 184.6, "mean_absolute_difference_in_changes_between_members_as_percent_of_their_mean_size": 0.0}}}, {"quantity": "the adsorption energy, in eV", "methods_and_checks": ["Plane-wave PAW DFT on slabs in VASP 6.6.1, with no zero-point terms. A learned potential proposed the structures, r²SCAN+rVV10 converged them, and any other method is a single point on those. This sort of step missed our check against measurements. Against 4 measured apparent activation energies, of silanes with silica's OH and of water with Al–CH₃, with zero-point terms added, r²SCAN+rVV10 was off by 0.27 eV on average (31% of their mean size), and too low in 2. On the same structures the error was 0.26 eV (30%) in HSE06-D3(BJ), 0.28 eV (33%) in rev-vdW-DF2, 0.48 eV (56%) in RPBE. Of 5 differences over 0.3 eV between those cases, r²SCAN+rVV10 had the right sign in 3, and was off by 0.45 eV (55%) on average. One reference was measured in supercritical CO₂, and one is our slope through two measured rates. No barrier of a metal precursor, or on a nitride, was checked. As a rough test of energies, one molecule's ligand exchanges in r²SCAN+rVV10 released this share of a whole cycle's measured heat, which includes the film's condensation: 72% for Al₂O₃. These checks, and any counts of repeated searches, are from calculations in our DFT code, another code. On our DFT code's structures for 81 cases, VASP's barriers and energies differed from that code's by a mean 0.016 eV in r²SCAN+rVV10 (1.4% of their mean size), by 0.009 eV or less in HSE06-D3(BJ) and RPBE (under 1%), and by 0.031 eV in rev-vdW-DF2 (3%). In the 38 quickest of 64 cases that were repeated whole, r²SCAN+rVV10's values differed by a median 0.013 eV (1%). But three of those searches ended with another path or site, and had values up to fourfold, or 1.5 eV, apart. RPBE has no dispersion term, so can put a state that dispersion binds, as it does a large adsorbed molecule, far too high. The methods' agreement is therefore also counted without it. A value “on a cluster” is a hybrid's on the slab, corrected to the named method on a cluster that is cut from it, and so isn't independent of that hybrid's."], "members": [{"member": "Nb", "r²SCAN+rVV10": -0.97, "CCSD(T) on a cluster": -0.84, "HSE06-D3(BJ)": -0.89, "rev-vdW-DF2": -0.9, "RPBE": -0.45, "ωB97M-V on a cluster": -0.85}, {"member": "Ta", "r²SCAN+rVV10": -1.01, "HSE06-D3(BJ)": -0.92, "rev-vdW-DF2": -0.94, "RPBE": -0.47, "ωB97M-V on a cluster": -0.88}], "agreement": {"margin": 0.03, "all methods but CCSD(T) on a cluster and RPBE and ωB97M-V on a cluster": {"on_each_member's_sign": {"agree": 2, "disagree": 0}, "on_each_pair's_order": {"agree": 0, "disagree": 0, "too_close_to_tell": 1}}, "all methods": {"on_each_member's_sign": {"agree": 2, "disagree": 0}, "on_each_pair's_order": {"agree": 0, "disagree": 0, "too_close_to_tell": 1}}, "HSE06-D3(BJ) against r²SCAN+rVV10": {"on_each_member's_sign": {"agree": 2, "disagree": 0}, "on_each_pair's_order": {"agree": 0, "disagree": 0, "too_close_to_tell": 1}, "mean_difference": 0.085, "mean_absolute_difference_as_percent_of_the_mean_size": 8.6, "mean_absolute_difference_in_changes_between_members_as_percent_of_their_mean_size": 25.0}, "rev-vdW-DF2 against r²SCAN+rVV10": {"on_each_member's_sign": {"agree": 2, "disagree": 0}, "on_each_pair's_order": {"agree": 1, "disagree": 0}, "mean_difference": 0.07, "mean_absolute_difference_as_percent_of_the_mean_size": 7.1, "mean_absolute_difference_in_changes_between_members_as_percent_of_their_mean_size": 0.0}, "RPBE against r²SCAN+rVV10": {"on_each_member's_sign": {"agree": 2, "disagree": 0}, "on_each_pair's_order": {"agree": 0, "disagree": 0, "too_close_to_tell": 1}, "mean_difference": 0.53, "mean_absolute_difference_as_percent_of_the_mean_size": 53.5, "mean_absolute_difference_in_changes_between_members_as_percent_of_their_mean_size": 50.0}, "ωB97M-V on a cluster against r²SCAN+rVV10": {"on_each_member's_sign": {"agree": 2, "disagree": 0}, "on_each_pair's_order": {"agree": 0, "disagree": 0, "too_close_to_tell": 1}, "mean_difference": 0.125, "mean_absolute_difference_as_percent_of_the_mean_size": 12.6, "mean_absolute_difference_in_changes_between_members_as_percent_of_their_mean_size": 25.0}}}, {"quantity": "the reaction energy, in eV", "methods_and_checks": ["Plane-wave PAW DFT on slabs in VASP 6.6.1, with no zero-point terms. A learned potential proposed the structures, r²SCAN+rVV10 converged them, and any other method is a single point on those. This sort of step missed our check against measurements. Against 4 measured apparent activation energies, of silanes with silica's OH and of water with Al–CH₃, with zero-point terms added, r²SCAN+rVV10 was off by 0.27 eV on average (31% of their mean size), and too low in 2. On the same structures the error was 0.26 eV (30%) in HSE06-D3(BJ), 0.28 eV (33%) in rev-vdW-DF2, 0.48 eV (56%) in RPBE. Of 5 differences over 0.3 eV between those cases, r²SCAN+rVV10 had the right sign in 3, and was off by 0.45 eV (55%) on average. One reference was measured in supercritical CO₂, and one is our slope through two measured rates. No barrier of a metal precursor, or on a nitride, was checked. As a rough test of energies, one molecule's ligand exchanges in r²SCAN+rVV10 released this share of a whole cycle's measured heat, which includes the film's condensation: 72% for Al₂O₃. These checks, and any counts of repeated searches, are from calculations in our DFT code, another code. On our DFT code's structures for 81 cases, VASP's barriers and energies differed from that code's by a mean 0.016 eV in r²SCAN+rVV10 (1.4% of their mean size), by 0.009 eV or less in HSE06-D3(BJ) and RPBE (under 1%), and by 0.031 eV in rev-vdW-DF2 (3%). In the 38 quickest of 64 cases that were repeated whole, r²SCAN+rVV10's values differed by a median 0.013 eV (1%). But three of those searches ended with another path or site, and had values up to fourfold, or 1.5 eV, apart. RPBE has no dispersion term, so can put a state that dispersion binds, as it does a large adsorbed molecule, far too high. The methods' agreement is therefore also counted without it. A value “on a cluster” is a hybrid's on the slab, corrected to the named method on a cluster that is cut from it, and so isn't independent of that hybrid's."], "members": [{"member": "Nb", "r²SCAN+rVV10": 0.22, "HSE06-D3(BJ)": 0.18, "rev-vdW-DF2": 0.18, "RPBE": 0.36}, {"member": "Ta", "r²SCAN+rVV10": 0.27, "HSE06-D3(BJ)": 0.23, "rev-vdW-DF2": 0.23, "RPBE": 0.41, "ωB97M-V on a cluster": 0.26}], "agreement": {"margin": 0.03, "all methods but RPBE and ωB97M-V on a cluster": {"on_each_member's_sign": {"agree": 2, "disagree": 0}, "on_each_pair's_order": {"agree": 1, "disagree": 0}}, "all methods": {"on_each_member's_sign": {"agree": 2, "disagree": 0}, "on_each_pair's_order": {"agree": 1, "disagree": 0}}, "HSE06-D3(BJ) against r²SCAN+rVV10": {"on_each_member's_sign": {"agree": 2, "disagree": 0}, "on_each_pair's_order": {"agree": 1, "disagree": 0}, "mean_difference": -0.04, "mean_absolute_difference_as_percent_of_the_mean_size": 16.3, "mean_absolute_difference_in_changes_between_members_as_percent_of_their_mean_size": 0.0}, "rev-vdW-DF2 against r²SCAN+rVV10": {"on_each_member's_sign": {"agree": 2, "disagree": 0}, "on_each_pair's_order": {"agree": 1, "disagree": 0}, "mean_difference": -0.04, "mean_absolute_difference_as_percent_of_the_mean_size": 16.3, "mean_absolute_difference_in_changes_between_members_as_percent_of_their_mean_size": 0.0}, "RPBE against r²SCAN+rVV10": {"on_each_member's_sign": {"agree": 2, "disagree": 0}, "on_each_pair's_order": {"agree": 1, "disagree": 0}, "mean_difference": 0.14, "mean_absolute_difference_as_percent_of_the_mean_size": 57.1, "mean_absolute_difference_in_changes_between_members_as_percent_of_their_mean_size": 0.0}}}]}